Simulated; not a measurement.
{"formula": "Sc3WB7", "space_group": "Cmcm", "property": "relaxed structure and formation energy", "method": {"name": "r²SCAN", "program": "dft", "known_error": "On alloys and other crystals with few anions or none in our tests, it missed measured formation enthalpies by 0.05 eV per atom and volumes by 1.5% on average. Its competing phases and elements may have used any of our builds. Put on one zero, their energies agreed within 0.13 meV per atom in nine of ten, but about one magnetic run in fifty ended in another state."}, "notes": ["A learned potential took the relaxation's first steps, and DFT finished it. No distortion of lower symmetry was looked for, except any that an order of spins or orbitals brings, so the crystal may be unstable against one.", "The values with spin–orbit coupling rest on a further run, with no atom moved. All the others leave it out.", "The hull is built from a list of measured and predicted phases of these elements, in the same method. Most of those were relaxed by a learned potential and then loosely by DFT, which in a few left the potential's cell as it was.", "In our tests the cohesive energies of 22 transition metals missed by 0.4 eV per atom on average, and a compound carries its elements' errors in proportion.", "The states at the Fermi level are averaged over about 0.1 eV.", "A label such as Sc1 counts that element's sites, in the structure's order.", "The formation energy is relative to hcp Sc (ferromagnetic in r²SCAN, unlike the real metal; the moments lower that metal by about 40 meV per Sc atom), bcc W and α-rhombohedral B.", "Our list of phases has no other structure of this formula, so none was compared."], "structure": {"cell": {"a": 3.309, "b": 15.102, "c": 9.167}, "sites": [["Sc", "4c", 0, 0.2457, 0.25], ["Sc", "8f", 0, 0.1077, 0.5566], ["W", "4c", 0, 0.051, 0.25], ["B", "4c", 0, 0.4438, 0.25], ["B", "8f", 0, 0.2714, 0.5329], ["B", "8f", 0, 0.3638, 0.6467], ["B", "8f", 0, 0.484, 0.59]], "relaxed_in": "r²SCAN", "before_relaxation": {"source": "a calculated one from the Alexandria database", "space_group": "Cmcm", "cell": {"a": 3.317, "b": 15.133, "c": 9.188}, "sites": [["Sc", "4c", 0, 0.2457, 0.25], ["Sc", "8f", 0, 0.1078, 0.5565], ["W", "4c", 0, 0.0509, 0.25], ["B", "4c", 0, 0.4439, 0.25], ["B", "8f", 0, 0.2713, 0.5323], ["B", "8f", 0, 0.3635, 0.6466], ["B", "8f", 0, 0.4838, 0.5896]]}}, "values": {"formation_energy_eV_per_atom": -0.779, "energy_above_hull_meV_per_atom": 62, "cohesive_energy_eV_per_atom": 6.54, "band_gap_eV": 0.0, "states_at_fermi_level_per_eV_per_atom": 0.11, "unenhanced_sommerfeld_coefficient_mJ_per_K2_per_mol_of_atoms": 0.27, "density_g_per_cm3": 5.72, "volume_Å3_per_atom": 10.41, "magnetic_order": "none", "formation_energy_with_spin_orbit_eV_per_atom": -0.774, "band_gap_with_spin_orbit_eV": 0.0, "states_at_fermi_level_with_spin_orbit_per_eV_per_atom": 0.11, "dimensions_of_bonding": 3, "is_polar": false, "nearest_neighbours_Å": {"B–B": 1.72, "W–B": 2.27, "Sc–B": 2.48}, "neighbours": {"Sc1": "11 B (10 at 2.52 to 2.62 and 1 at 2.99 Å), 1 W at 2.94 Å and 8 Sc (4 at 3.28, 2 at 3.31 and 2 at 3.50 Å)", "Sc2": "11 B at 2.48 to 2.60 Å, 2 W at 2.94 and 2.98 Å and 7 Sc at 3.28 to 3.55 Å", "W": "10 B (4 at 2.27, 4 at 2.30 and 2 at 2.32 Å), 5 Sc (3 at 2.94 and 2 at 2.98 Å) and 2 W at 3.31 Å", "B1": "2 B at 1.83 Å (107° apart), 2 W at 2.32 Å and 5 Sc (4 at 2.55 and 1 at 2.99 Å)", "B2": "3 B (1 at 1.74 and 2 at 1.88 Å) and 6 Sc (1 at 2.48, 4 at 2.60 and 1 at 2.62 Å)", "B3": "3 B (1 at 1.74 and 2 at 1.89 Å), 2 W at 2.30 Å and 4 Sc (2 at 2.52 and 2 at 2.53 Å)", "B4": "3 B (1 at 1.72, 1 at 1.83 and 1 at 1.89 Å), 2 W at 2.27 Å and 4 Sc (2 at 2.51 and 2 at 2.54 Å)"}, "lowest_mixture_of_other_formulas": [{"formula": "ScB2", "space_group": "P6/mmm", "share_of_atoms": 0.545, "formation_energy_eV_per_atom": -0.903, "structure_is_from": "the Materials Project"}, {"formula": "Sc2WB6", "space_group": "R-3m", "share_of_atoms": 0.409, "formation_energy_eV_per_atom": -0.853, "structure_is_from": "our own calculations"}, {"formula": "W", "share_of_atoms": 0.045}], "energy_above_that_mixture_meV_per_atom": 62}, "notes_on_the_results": {"notes": ["The relaxed crystal is itself among the listed phases, one built by analogy with a form of Y₃WB₇.", "No lower state came from starting with parallel spins.", "It has no gap, as the valence and conduction bands overlap, by at least 0.22 eV.", "With spin–orbit coupling it has no gap, as the valence and conduction bands overlap by at least 0.20 eV. Without it there is none, as they overlap by at least 0.22 eV. The two overlaps come from different k-points, so a change in them needn't all be the coupling's."]}, "run_times": {"relaxation_and_ground_state": ["The learned potential PET-MAD, first guess at the structure, which DFT may not use (22 atoms): 15 s on 4 vCPUs (AMD EPYC).", "r²SCAN single point, 2 runs (22 atoms): 28 s (192 k-points, light settings) and 32 s (40 k-points, spin-polarised) on 4 vCPUs (Intel Xeon).", "r²SCAN single point, 3 runs (22 atoms): from 7 s to 13 s (both of those: 192 k-points, spin-polarised, light settings) on 16 vCPUs, summing to 27 s.", "r²SCAN relaxation (22 atoms, 192 k-points, 6 steps): 8 s on 16 vCPUs (AMD EPYC).", "r²SCAN single point with band energies, 4 runs (22 atoms, 240 k-points): from 5 s (bands at 45 k-points) to 29 s (bands at 181 k-points) on 16 vCPUs, summing to 55 s.", "r²SCAN single point with density of states (22 atoms, 80 k-points, 640-point k-mesh for the density of states): 7 s on 16 vCPUs (AMD EPYC).", "r²SCAN+SOC single point with density of states (22 atoms, 80 k-points, 640-point k-mesh for the density of states): 5.0 min on 16 vCPUs (Intel Xeon).", "r²SCAN+SOC single point with band energies (22 atoms, 80 k-points, bands at 14 k-points): 9 s on 16 vCPUs (AMD EPYC).", "Together these used 1.9 vCPU-hours."]}}